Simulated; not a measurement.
{"formula": "BaTe", "space_group": "P6_3/mmc", "property": "point defect", "of": {"defect": "interstitial Li"}, "method": {"name": "HSE06 supercell at one k-point, with the atoms held where r²SCAN+rVV10 left them after a search in PBEsol, and corrected for its size", "program": "VASP 6.6.1, with our DFT code for the band gap and the permittivities, and pydefect 0.10.1 for the correction"}, "notes": ["Charges from +1 to −1 were calculated, in a supercell of 48 atoms whose images lie 9.6 Å apart. There, at one mean-value k-point, away from Γ, VASP relaxed six defect structures with PBEsol, and then, with r²SCAN+rVV10, the best at each charge that the defect held. A relaxation stops, often at its first step in the second functional, once it is predicted to gain under 4 meV more in the first or 8 meV in the second, and that gain is counted. One that runs out of steps may have up to 50 meV left. The size correction (after Kumagai and Oba) uses a static permittivity of 9.3 to 13.2 by axis.", "The study in r²SCAN has these doubts. A charge more negative than 0 would be unusual for this defect, and isn't counted. Its last electrons may be trapped on the host's atoms beside it. Whether a charge more negative than 0 is stable isn't known, since that turns on an energy that this method can't give. The hybrid ran only on its structures, so a level beside a charge of −1 isn't settled here either.", "Only the nearest neighbours are listed, so longer bonds may be left out.", "The remaining notes are on the crystal's structure and ground state.", "The gap in r²SCAN+rVV10 is typically 20 to 30% too narrow, by our tests."], "caution": "Some of these results are doubtful; see the notes after them.", "values": {"host_band_gap_eV": 2.01, "stable_charges": [1, 0], "further_charges_may_be_stable": true, "transition_levels": [{"charges": "+1/0", "above_valence_band_eV": null, "below_conduction_band_eV": null}]}, "structure": {"cell": {"a": 4.803, "c": 8.586}, "sites": [["Ba", "2c", "1/3", "2/3", 0.25], ["Te", "2a", 0, 0, 0]], "relaxed_in": "r²SCAN+rVV10", "starting_structure": "a calculated one from the Alexandria database"}, "ground_state": {"method": "r²SCAN+rVV10", "program": "our DFT code", "energy_above_hull_meV_per_atom": 79, "magnetic_order": "none"}, "notes_on_the_results": {"notes": ["VASP then ran HSE06 on two of the defect's structures and on the perfect cell, with the atoms held. Those are the states that were stable in r²SCAN or might become so, and the hybrid hasn't tested any other charge. The valence-band top is the perfect cell's highest level, moved by r²SCAN's step from its k-point to the true top, and the gap of 2.0 eV is HSE06's by our DFT code. These values leave out spin–orbit coupling, which narrows the ground state's gap by 0.09 eV.", "As the Fermi level rises through the gap, the defect's charge goes from +1 to 0. (+1/0) isn't settled: at a charge of 0, the search for a trapped electron found only one that has at most a quarter of its orbital on any one atom, and whose depth this method can't give. It isn't known whether the defect can turn negative.", "Counting from the valence-band top, the study from r²SCAN+rVV10's energies, in the same gap, has (+1/−1) unsettled at 1.93 eV. Not all of that study's levels are settled.", "At a charge of +1, it has 3 Te at 2.69 Å and 1 Ba at 3.05 Å.", "The remaining notes are on the crystal's structure and ground state.", "The crystal lies 79 meV per atom above another structure of this formula, a measured one (COD 9008602) in space group Fm-3m."], "on_the_method": {"known_error": "This sort of defect wasn't checked systematically, but donors' levels deeper than 0.1 eV were 0.3 eV from measured ones on average, and anion vacancies' 0.5 eV."}}, "run_times": {"this_property": ["Our DFT code, r²SCAN single point, 2 runs (4 atoms): 4 s (75 k-points) and 5 s (320 k-points) on 4 vCPUs (AMD EPYC).", "Our DFT code, r²SCAN single point with band energies, 3 runs (4 atoms): from 5 s (75 k-points, bands at 19 k-points) to 7 s (144 k-points, bands at 4 k-points) on 4 vCPUs, summing to 19 s.", "Our DFT code, HSE06 single point with band energies (4 atoms, 75 k-points, bands at 1 k-point): 20 s on 16 vCPUs (Intel Xeon).", "Our DFT code, r²SCAN DFPT Γ-point phonons, permittivity and Born charges with their ground state (4 atoms, 144 k-points, 405-point k-mesh for the density and further k-points of its own for the field's response): 99 s on 4 vCPUs (Intel Xeon).", "pydefect, finite-size charge corrections, 15 runs: 2 to 5 s each on 4 vCPUs, summing to 43 s.", "Its runs, timed or not, include those on the perfect crystal, and the semilocal search for the defect's structures."]}}